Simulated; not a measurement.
{"formula": "La15In4Al", "space_group": "P4/mmm", "property": "magnetic ground state among collinear orders", "method": {"name": "r²SCAN", "program": "dft", "known_error": "On metals with no moment on V to Ni or in an f shell in our tests, it told rightly whether a magnet has a net moment or is an antiferromagnet in 4 of 7, gave moments to 7 of 18 that have no magnetic order, and made weak magnets' moments several times too large. Its competing phases and elements may have used any of our builds. Put on one zero, their energies agreed within 0.13 meV per atom in nine of ten, but about one magnetic run in fifty ended in another state."}, "notes": ["The moments are spins alone, and a site's is that within a sphere whose radius is about 0.4 of its atom's shortest bond.", "A label such as La1 counts that element's sites, in the structure's order.", "The polarisation is averaged over about 0.1 eV."], "caution": "Some of these results are doubtful; see the notes after them.", "structure": {"cell": {"a": 5.059, "c": 25.304}, "sites": [["La", "1a", 0, 0, 0], ["La", "2e", 0, 0.5, 0.5], ["La", "2g", 0, 0, 0.1973], ["La", "2g", 0, 0, 0.3994], ["La", "4i", 0, 0.5, 0.0967], ["La", "4i", 0, 0.5, 0.2987], ["In", "2h", 0.5, 0.5, 0.1983], ["In", "2h", 0.5, 0.5, 0.3993], ["Al", "1c", 0.5, 0.5, 0]], "relaxed_in": "r²SCAN", "starting_structure": "a calculated one from the Alexandria database"}, "values": {"magnetic_order": "ferromagnetic", "kind_of_order_is_decided_in_this_method": false, "net_moment_μB_per_formula_unit": 3.6, "magnetisation_T": 0.065, "site_moments_μB": {"La1": 0.14, "La2": 0.18, "La3": 0.13, "La4": 0.19, "La5": 0.12, "La6": 0.17}, "spin_polarisation_at_fermi_level_percent": 14, "list_of_orders": [{"order": "parallel spins on La4 with La1, La3 and La5 opposed (0.2 μB on only 1/4 of the La)", "energy_meV_per_magnetic_atom": 0}, {"order": "no moments", "energy_meV_per_magnetic_atom": 0.1}]}, "ground_state": {"method": "r²SCAN", "program": "dft", "energy_above_hull_meV_per_atom": 13}, "notes_on_the_results": {"notes": ["By their coarse meshes of k-points, the list's energies can be several meV off.", "The magnetic order is undecided, since the lowest states are too close to rank with confidence. One of them has no moments, and the values are for another. DFT often gives a metal weak moments that the real one lacks, so this one's may not be real.", "This is the lowest state found from 13 collinear starts. The list's distances and energies, per La, are from rougher runs with fewer k-points, on the structure relaxed from parallel spins. With the full k-points, and relaxed only where that promised a gain, the best other state lies 1.3 meV per La higher."]}}